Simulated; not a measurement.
{"formula": "Na2HgZnBr6", "space_group": "R32", "property": "effective masses", "method": {"name": "r²SCAN+rVV10 without spin–orbit coupling or phonons, as the bare bands' conductivity masses, averaged over each edge's carriers at 300 K", "program": "The DFT code and BoltzTraP2 26.3.1", "known_error": "In our tests against HSE06 with spin–orbit coupling, r²SCAN's mean masses were 8% off for the electrons of 12 semiconductors and 13% off for the holes of nine, which were mostly too light."}, "notes": ["A carrier's mass is the harmonic mean over directions.", "The distance to the next band is the least at one k-point, among the states within 0.1 eV of the edge.", "Spin–orbit coupling on its heavy atoms can change the masses markedly.", "Coordinates of k are in the reciprocal axes of the conventional cell.", "The remaining notes are on the crystal's structure and ground state.", "The gap of a halide in r²SCAN+rVV10 is typically 25 to 35% too narrow, by our tests."], "caution": "Some of these results are doubtful; see the notes after them.", "values": {"electron_mass_mₑ": 0.55, "electron_masses_by_direction_mₑ": {"in the ab plane": 0.47, "along c": 0.84}, "electron_density_of_states_mass_mₑ": 0.54, "effective_density_of_conduction_states_at_300_K_per_cm3": 9.9e+18, "conduction_bottom_at": "Γ", "distance_to_the_next_conduction_band_eV": 1.58, "hole_mass_mₑ": 1.7, "hole_masses_by_direction_mₑ": {"in the ab plane": 1.1, "along c": 40}, "hole_density_of_states_mass_mₑ": 3.8, "effective_density_of_valence_states_at_300_K_per_cm3": 1.8e+20, "valence_top_at": "Γ", "distance_to_the_next_valence_band_eV": 0.0}, "structure": {"cell": {"a": 7.173, "c": 19.994}, "sites": [["Na", "6c", 0, 0, 0.247], ["Hg", "3a", 0, 0, 0], ["Zn", "3b", 0, 0, 0.5], ["Br", "9d", 0.3561, 0, 0], ["Br", "9e", 0.6743, 0, 0.5]], "relaxed_in": "r²SCAN+rVV10", "starting_structure": "a calculated one from the Alexandria database"}, "ground_state": {"method": "r²SCAN+rVV10", "program": "dft", "energy_above_hull_meV_per_atom": 53, "magnetic_order": "none"}, "notes_on_the_results": {"notes": ["With spin–orbit coupling the valence top is at a point near k = (0, 0, 0.38), so the holes' masses may differ from these."]}, "run_times": {"this_property": ["r²SCAN+rVV10 single point with band energies, 2 runs (10 atoms, 50 k-points): 12 s (bands at 1 k-point) and 22 s (bands at 32 k-points) on 4 vCPUs (Intel Xeon).", "r²SCAN+rVV10 single point with band energies, 4 runs (10 atoms, 50 k-points): from 9 s (bands at 99 k-points) to 25 s (bands at 320 k-points) on 16 vCPUs, summing to 71 s.", "BoltzTraP2, band interpolation and Boltzmann transport (10 atoms, 6 bands, 222 irreducible k-points): 4 s on 4 vCPUs (Intel Xeon).", "Together these used 21 vCPU-minutes."]}}